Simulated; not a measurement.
{"formula": "WPt9Cu2", "space_group": "P4/mmm", "property": "electric field gradients and quadrupole couplings", "method": {"name": "r²SCAN", "program": "our DFT code", "known_error": "In our tests on 74 crystals, 83 quadrupole couplings of various elements lay typically 10% from the measured ones, and within 25% four times in five, though small ones can be far off."}, "notes": ["The gradients are for atoms at rest. Vzz is the tensor's principal value of largest size. A coupling is the size of eQVzz/h, for the isotope's tabulated quadrupole moment Q (Stone, IAEA, INDC(NDS)-0833, 2021). A site's number counts its element's sites in the structure's order. The gradients are calculated with harder PAW data than usual, which can change the gradients at elements other than Pt by about a tenth.", "Spin–orbit coupling is left out, which can move the gradients at and beside W and Pt. In our tests it moved some heavy elements' by next to nothing, and Bi's in Bi₂Se₃ by over half."], "caution": "Some of these results are doubtful; see the notes after them.", "values": {"sites": {"W": {"Vzz_1e21_V_per_m2": 1.88, "asymmetry": 0.0}, "Cu": {"Vzz_1e21_V_per_m2": 0.56, "asymmetry": 0.0, "isotope": "63Cu", "quadrupole_coupling_size_MHz": 2.98, "highest_NQR_line_MHz": 1.49}}}, "structure": {"cell": {"a": 3.897, "c": 11.619}, "sites": [["W", "1a", 0, 0, 0], ["Pt", "1c", 0.5, 0.5, 0], ["Pt", "2e", 0, 0.5, 0.5], ["Pt", "2h", 0.5, 0.5, 0.3341], ["Pt", "4i", 0, 0.5, 0.1661], ["Cu", "2g", 0, 0, 0.338]], "relaxed_in": "r²SCAN", "starting_structure": "a calculated one from the Alexandria database"}, "ground_state": {"method": "r²SCAN", "program": "our DFT code", "energy_above_hull_meV_per_atom": 40, "magnetic_order": "none"}, "notes_on_the_results": {"notes": ["At Pt2, a coarser mesh of k-points changes the gradient by 24%.", "At Pt3, a coarser mesh of k-points changes the gradient by 12%.", "By Löwdin's projections, Pt1's d orbitals hold 8.89 electrons, and dxy + dx²−y² − (dxz + dyz)/2 − dz² is −0.09, with z along the axis of Vzz; Pt2's d orbitals hold 8.99 electrons, and dxy + dx²−y² − (dxz + dyz)/2 − dz² is −0.06, with z along the axis of Vzz; Pt4's d orbitals hold 8.92 electrons, and dxy + dx²−y² − (dxz + dyz)/2 − dz² is 0.00, with z along the axis of Vzz. These counts move charge from anions to cations, so they compare only between sites with like neighbours, and to about 0.03 electron. A positive imbalance makes Vzz more positive, but uneven p orbitals, which aren't counted, often outweigh it.", "The gradient at Pt1, Pt2, Pt3 and Pt4 is what is left of large parts that cancel. In our repeats of gradients over 0.3 × 10²¹ V/m² that passed our other checks, our DFT code's and VASP's sizes differed by over a quarter at 3 of 36 sites of Pd and 12 of 55 of Pt.", "At W and Cu, a coarser mesh of k-points may change the gradient by up to a quarter, or by 0.04 × 10²¹ V/m² where it is small."]}, "run_times": {"this_property": ["Our DFT code, r²SCAN single point with electric field gradients (12 atoms, 1,024 k-points, 800 eV cutoff): 37 s on 16 vCPUs (AMD EPYC).", "Our DFT code, r²SCAN single point with electric field gradients (12 atoms, 486 k-points, 800 eV cutoff): 57 s on 4 vCPUs (AMD EPYC).", "Our DFT code, r²SCAN single point (12 atoms, 486 k-points): 31 s on 4 vCPUs (AMD EPYC).", "Together these used 16 vCPU-minutes."]}}